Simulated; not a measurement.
{"formula": "Ag3MnBr6Cl2", "space_group": "C2/m", "property": "electric field gradients and quadrupole couplings", "method": {"name": "r²SCAN+U+rVV10 (U = 1.7 eV on Mn)", "program": "dft", "known_error": "In our tests on 74 crystals, none a known magnet or with a U, 83 quadrupole couplings lay typically 10% from the measured ones, but small ones can be far off, and in four salts with nearly degenerate d orbitals Fe's Mössbauer splittings were mostly 1.6 to 3 times too large."}, "notes": ["The gradients are for atoms at rest. Vzz is the tensor's principal value of largest size. A coupling is the size of eQVzz/h, for the isotope's tabulated quadrupole moment Q (Stone, IAEA, INDC(NDS)-0833, 2021). A site's number counts its element's sites in the structure's order.", "The remaining notes are on the crystal's structure and ground state.", "r²SCAN+U+rVV10 can choose the wrong magnetic order, or give one to a crystal that really has none."], "caution": "Some of these results are doubtful; see the notes after them.", "values": {"sites": {"Ag1": {"Vzz_1e21_V_per_m2": -1.88, "asymmetry": 0.99}, "Ag2": {"Vzz_1e21_V_per_m2": -6.06, "asymmetry": 0.58}, "Mn": {"Vzz_1e21_V_per_m2": -1.0, "asymmetry": 0.5, "isotope": "55Mn", "quadrupole_coupling_size_MHz": 7.99, "highest_NQR_line_MHz": 2.3}, "Br1": {"Vzz_1e21_V_per_m2": -12.6, "asymmetry": 0.37, "isotope": "79Br", "quadrupole_coupling_size_MHz": 94.1, "highest_NQR_line_MHz": 48.1}, "Br2": {"Vzz_1e21_V_per_m2": 32.5, "asymmetry": 0.94, "isotope": "79Br", "quadrupole_coupling_size_MHz": 242, "highest_NQR_line_MHz": 138}, "Cl": {"Vzz_1e21_V_per_m2": 19.6, "asymmetry": 0.46, "Vzz_axis": "towards a neighbouring Ag", "isotope": "35Cl", "quadrupole_coupling_size_MHz": 38.6, "highest_NQR_line_MHz": 20.0}}}, "structure": {"cell": {"a": 12.984, "b": 7.862, "c": 6.023, "beta": 92.52}, "sites": [["Ag", "2a", 0, 0, 0], ["Ag", "4f", 0.25, 0.25, 0.5], ["Mn", "2d", 0, 0.5, 0.5], ["Br", "4i", 0.3362, 0, 0.7435], ["Br", "8j", 0.0912, 0.2589, 0.7534], ["Cl", "4i", 0.1541, 0, 0.2394]], "relaxed_in": "r²SCAN+U+rVV10 (U = 1.7 eV on Mn)", "starting_structure": "a calculated one from the Alexandria database"}, "ground_state": {"method": "r²SCAN+U+rVV10", "program": "dft", "energy_above_hull_meV_per_atom": 79, "magnetic_order": "antiferromagnetic"}, "notes_on_the_results": {"notes": ["By Löwdin's projections, Cl's p orbital along the axis of Vzz holds 1.65 electrons, and the two across it 1.94 each on average. These counts move charge from anions to cations, so they compare only between sites with like neighbours, and to about 0.03 electron. In our tests such counts followed large changes of a gradient, but not always those of about 10%.", "At Ag1, Ag2, Mn, Br1 and Br2, a coarser mesh of k-points may change the gradient by up to a quarter, or by 0.04 × 10²¹ V/m² where it is small.", "The gradients are those of the magnetic state, whose order, uneven filling of the orbitals or slight distortion can give a site a gradient or an asymmetry that the structure's symmetry forbids. Where it makes a site's atoms differ, the largest is given. Vzz runs from −30.9 to +32.5 at Br2. An NQR line leaves out the hyperfine field of that order, which would split it.", "Where the asymmetry is near 1, Vzz's sign and axis say little.", "The remaining notes are on the crystal's structure and ground state.", "The crystal's relaxation moved far from the starting structure.", "The electrons with a U may settle in several states, and this is the lowest that a search found in this cell.", "The crystal comes out as a metal with its U, which suits insulators: a U favours moments, and an order of charges or orbitals that would open a gap can be missed."]}, "run_times": {"this_property": ["r²SCAN+U+rVV10 single point with electric field gradients, 2 runs (24 atoms, spin-polarised): 79 s (150 k-points) and 7.7 min (320 k-points) on 16 vCPUs.", "r²SCAN+U+rVV10 single point (24 atoms, 150 k-points, spin-polarised): 4.5 min on 16 vCPUs (Intel Xeon).", "Together these used 3.6 vCPU-hours."]}}